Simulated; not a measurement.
{"formula": "Ca2Ti7O16", "space_group": "R-3", "property": "surface energy and band edges", "of": {"face": "(2 -1 -1 3)", "termination": "5 O, with 3 O at 0.45 Å beneath it as cut"}, "method": {"name": "r²SCAN on a slab, with HSE06 for the band edges that are marked so", "program": "dft", "known_error": "In our tests on ten faces, ionisation energies were on average 0.4 eV off in HSE06 and 0.8 in r²SCAN, and up to 1.1 and 1.7 too low (MgO), and seven faces' affinities 0.3 and 0.4 eV off on average, and up to 0.9 and 1.2; the surface energy is untested."}, "notes": ["The band edges are the crystal's own, and leave out the face's states in the gap.", "The cut breaks 13.1 Ti–O (1.94 to 2.20 Å) and 4.4 Ca–O (2.41 to 2.48 Å) bonds per nm², for the two new faces together.", "The slab is bare and stoichiometric. A learned potential (PET-OMat) chose its cut and starting positions, from which r²SCAN relaxed it, with its middle held. A reconstruction may have been missed.", "The remaining notes are on the crystal's structure and ground state.", "The gap in r²SCAN is typically 20 to 30% too narrow, by our tests."], "structure": {"cell": {"a": 6.033, "c": 24.752}, "sites": [["Ca", "6c", 0, 0, 0.3327], ["Ti", "3a", 0, 0, 0], ["Ti", "18f", 0.0006, 0.3767, 0.1157], ["O", "6c", 0, 0, 0.2341], ["O", "6c", 0, 0, 0.428], ["O", "18f", 0.0087, 0.7285, 0.9573], ["O", "18f", 0.0186, 0.7327, 0.1367]], "relaxed_in": "r²SCAN", "starting_structure": "a guess, made by putting other elements into another crystal's structure, and relaxing or resizing it with learned potentials", "slab": {"atoms": 150, "thickness_A": 17.0, "surface_cell": {"a": 8.96, "b": 10.45, "gamma": 78.8}}}, "values": {"surface_energy_J_per_m2": 0.71, "ionisation_energy_eV": 7.08, "electron_affinity_eV": 4.13, "ionisation_energy_hse06_eV": 7.81, "electron_affinity_hse06_eV": 3.66, "gap_at_face_eV": 2.84, "filled_surface_states_above_valence_top_eV": 0.11, "tensile_surface_stress_averaged_over_directions_N_per_m": 3.0, "outer_atoms_move_out_from_slab_middle_A": {"O": {"least": -0.15, "greatest": 0.12}}}, "ground_state": {"method": "r²SCAN", "program": "dft", "energy_above_hull_meV_per_atom": 43, "magnetic_order": "none"}, "run_times": {"this_property": ["The learned potential PET-OMat, first guess at the structure, which DFT may not use (25 atoms): 9 s on 4 vCPUs (AMD EPYC).", "The learned potential PET-OMat, screening and relaxations of candidate slabs, 4 runs: from 2.6 min (at most 128 atoms, 1 face) to 9.1 min (at most 128 atoms, 12 faces) on 16 vCPUs (AMD EPYC), summing to 19 min.", "r²SCAN relaxation in a fixed cell, 6 runs (cell with vacuum): from 51 s (100 atoms, 3 k-points, 7 steps) to 2.2 min (150 atoms, 6 k-points, 7 steps) on 16 vCPUs (Intel Xeon), summing to 8.6 min.", "r²SCAN single point, 10 runs: from 9 s (50 atoms, 24 k-points) to 3.1 min (150 atoms, 8 k-points, cell with vacuum) on 16 vCPUs, summing to 9.9 min.", "r²SCAN single point, 2 runs (25 atoms): 27 s (54 k-points) and 39 s (80 k-points) on 4 vCPUs (Intel Xeon).", "r²SCAN single point with band energies, 3 runs (150 atoms, bands at 17 k-points, cell with vacuum): from 3.0 min (8 k-points) to 4.8 min (6 k-points) on 16 vCPUs (Intel Xeon), summing to 11 min.", "r²SCAN single point with band energies, 2 runs (25 atoms, bands at 1 k-point): 13 s (49 k-points) and 19 s (32 k-points) on 4 vCPUs (Intel Xeon).", "HSE06 single point with band energies (25 atoms, 49 k-points, bands at 3 k-points): 46 s on 16 vCPUs (Intel Xeon).", "HSE06 single point, 3 runs (100 atoms, cell with vacuum): from 1.7 min (2 k-points) to 5.0 min (4 k-points) on 16 vCPUs (Intel Xeon), summing to 9.3 min.", "Together these used 16 vCPU-hours.", "These runs were for 3 cuts of its faces together."]}}